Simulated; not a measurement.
{"material": "amorphous Si₁O₀.₈N₀.₈ on monolayer WS₂", "family": "amorphous insulators on monolayer channels", "design": {"channel": "WS2", "host": "Si", "guest": null, "share": 0.5, "nitrogen": 0.5}, "what": "one periodic stack of amorphous Si₁O₀.₈N₀.₈ and monolayer WS₂, with two interfaces", "formula": "W12H8N44O44S24Si53", "method": "A stack is periodic, with one perfect trigonal prismatic sheet of 12 formula units between the two faces of a film of the insulator. The film was melted and quenched alone by the learned potential PET-MAD, with every mass set to 25 u, and four hydrogens on each face, which extra anions balance (two H₂O in an oxide). Restraints kept it within 21 Å, the anions apart, and each hydrogen on an anion near its face. That potential, with D3's dispersion, laid the sheet on the film and set the stack's height. Then r²SCAN+rVV10 relaxed its atoms for up to about eight steps at Γ, and r²SCAN at one other k-point lined up the sheet and the film's middle by the potentials at their atoms. The insulator's edges are medians over 5 cells of the glass alone, which PET-MAD quenched and r²SCAN relaxed. They are from PBE0 with 1/ε∞ of exact exchange, in one snapshot of PET-MAD's zero-point and 300 K vibrations. The sheet is cut from the 2H crystal, as r²SCAN+rVV10 relaxes that. Its edges are the free sheet's in HSE06, each moved as spin–orbit coupling moves r²SCAN's. The code is our DFT code, but for the crystal, the spin–orbit shifts and the glass's ε∞, which are VASP's.", "check_against_measurements": {"summary": "This method failed its check, against 20 barriers for holes by photoemission on MoS₂ and WS₂ of one or more layers. A change of insulator was 1.31 eV off (root mean square), where 0.5 was allowed and predicting no change gives 1.28. The values were 1.0 eV off, and the worst, one each of TiO₂ and ZnO, 2.5 eV. Three changes of channel on silica were 0.95 eV off, against 0.57. Six conduction edges by internal photoemission were from 0.4 eV too low to 1.4 eV too high. These figures are from before hydrogen was tethered to the anions in the melt. The channel's gap, which the barrier for electrons subtracts, is unchecked, as are the density, the permittivity and the bonds.", "properties": {}}, "caveats": ["The barriers rest on the dipoles of the film's faces, which the potential and the assumed amount of hydrogen set, and the standard errors leave that out. The potential feels no long-range field, and nothing keeps a film unpolarised. So a stack's barriers are for the film's middle, between faces whose own can differ by 2 eV. An insulator that is grown on a sheet may meet it quite differently, and its screening of the sheet's gap isn't included.", "A stack has a gap if r²SCAN gives it over 0.3 eV at its one k-point. The others are averaged in, and the mean is unsound if they are the majority.", "By our own rule, a cell is partly crystallised if its cations' strongest Bragg peak is over half a perfect crystal's. Glassy ones have 0.15 to 0.4 of it, and some lie between.", "The hybrid's gaps of these glasses can miss those of real films by about 2 eV either way. Silica's is 9.9 eV against a measured 8.9 (Afanas'ev and Stesmans, 2000).", "The quick quench leaves defects in some films, such as molecules of water, or silicon with under four anions."], "against_photoemission": "This very pair wasn't compared. In the check's SiO₂ on monolayer WS₂, the barrier for holes is 0.97 eV above one group's measured value. In the check's SiO₂ on multilayer WS₂, the insulator's conduction edge over the channel's valence edge is 0.59 eV above one group's measured value, and the barrier for holes is 0.85 eV above one group's measured value. Nitrogen moves the valence edge, and this design may miss by another amount.", "this_stack": {"electron_barrier_ev": 2.934, "hole_barrier_ev": 1.404, "r2scan_gap_at_one_k_point_ev": 0.035}, "mean_of_all_stacks": {"electron_barrier_ev": 2.392, "hole_barrier_ev": 1.946, "percent_with_a_gap": 81.25}, "partly_crystallised": false, "strongest_bragg_peak_of_the_cations": 0.253, "closest_pair_across_without_hydrogen": {"atoms": "S–Si", "angstrom": 2.46}, "hydrogens_on_no_anion": 0, "oxygens_with_two_or_more_hydrogens": 0, "silicons_with_under_four_anions": 5, "quench_ps": 13.8, "structure_from_learned_potential": {"lattice_angstrom": [[10.97, 0.0, 0.0], [-5.485, 9.5, 0.0], [0.0, 0.0, 26.556]], "sites_fractional": [["W", 0.168, 0.6939, 0.0602], ["S", 0.835, 0.3602, 0.0016], ["S", 0.8332, 0.3602, 0.1195], ["W", 0.3341, 0.0275, 0.0597], ["S", 0.0017, 0.6934, 0.0009], ["S", 0.0023, 0.6953, 0.1185], ["W", 0.1683, 0.1946, 0.0594], ["S", 0.8348, 0.8606, 0.0004], ["S", 0.8352, 0.861, 0.1185], ["W", 0.3334, 0.5282, 0.0609], ["S", 0.0011, 0.1946, 0.0011], ["S", 0.0017, 0.1927, 0.119], ["W", 0.501, 0.8622, 0.06], ["S", 0.1657, 0.525, 0.0028], ["S", 0.1668, 0.5278, 0.1198], ["W", 0.5026, 0.362, 0.0598], ["S", 0.1686, 0.0281, 0.0005], ["S", 0.1679, 0.0281, 0.1184], ["W", 0.6691, 0.6946, 0.0595], ["S", 0.3382, 0.3683, 0.0017], ["S", 0.3351, 0.361, 0.1189], ["W", 0.8346, 0.0268, 0.0598], ["S", 0.5001, 0.695, 0.0016], ["S", 0.5013, 0.6951, 0.1176], ["W", 0.6681, 0.1939, 0.0601], ["S", 0.3338, 0.86, 0.0009], ["S", 0.3341, 0.8614, 0.1189], ["W", 0.8351, 0.5272, 0.0602], ["S", 0.502, 0.1948, 0.001], ["S", 0.5009, 0.1943, 0.1185], ["W", 0.0015, 0.8611, 0.0594], ["S", 0.6703, 0.5278, 0.0013], ["S", 0.6676, 0.5281, 0.1186], ["W", 0.0001, 0.3594, 0.0611], ["S", 0.6679, 0.0276, 0.001], ["S", 0.6683, 0.0276, 0.1189], ["N", 0.361, 0.9314, 0.4595], ["O", 0.3347, 0.7764, 0.7348], ["O", 0.4443, 0.098, 0.5448], ["Si", 0.7668, 0.1349, 0.3897], ["Si", 0.2104, 0.8013, 0.4291], ["O", 0.7786, 0.3846, 0.6002], ["O", 0.0898, 0.711, 0.5971], ["N", 0.3166, 0.8992, 0.6478], ["Si", 0.6831, 0.8356, 0.3455], ["Si", 0.7844, 0.0951, 0.5055], ["Si", 0.973, 0.7706, 0.7642], ["N", 0.5159, 0.6056, 0.5763], ["O", 0.3699, 0.4426, 0.4938], ["O", 0.9253, 0.6028, 0.7764], ["Si", 0.3229, 0.2865, 0.6698], ["Si", 0.7503, 0.4741, 0.5575], ["O", 0.8895, 0.0103, 0.6914], ["O", 0.8217, 0.2208, 0.5469], ["Si", 0.7233, 0.1943, 0.6888], ["O", 0.6102, 0.544, 0.2787], ["N", 0.436, 0.4072, 0.3905], ["Si", 0.3614, 0.7409, 0.7917], ["N", 0.4325, 0.0605, 0.7192], ["N", 0.8292, 0.494, 0.3018], ["Si", 0.4357, 0.2823, 0.3576], ["N", 0.1318, 0.8518, 0.7396], ["N", 0.4132, 0.6359, 0.8247], ["Si", 0.454, 0.963, 0.5171], ["O", 0.1028, 0.3158, 0.3957], ["Si", 0.7815, 0.2386, 0.6028], ["N", 0.1276, 0.325, 0.8392], ["O", 0.232, 0.4232, 0.575], ["O", 0.9709, 0.8462, 0.6448], ["O", 0.3876, 0.456, 0.6552], ["Si", 0.9062, 0.5666, 0.4502], ["Si", 0.4483, 0.5137, 0.4332], ["N", 0.8852, 0.3475, 0.8136], ["O", 0.8438, 0.4423, 0.4075], ["Si", 0.5279, 0.5154, 0.5253], ["N", 0.9592, 0.849, 0.8191], ["Si", 0.2445, 0.5153, 0.8582], ["O", 0.7556, 0.8448, 0.5679], ["O", 0.3302, 0.249, 0.3061], ["Si", 0.8879, 0.9106, 0.53], ["Si", 0.889, 0.9457, 0.8441], ["Si", 0.6839, 0.7017, 0.6003], ["N", 0.3527, 0.1236, 0.3917], ["N", 0.6945, 0.3858, 0.8761], ["O", 0.0053, 0.253, 0.7436], ["Si", 0.5408, 0.0481, 0.7661], ["Si", 0.7497, 0.7163, 0.4415], ["O", 0.1042, 0.304, 0.4928], ["N", 0.8014, 0.8239, 0.3045], ["N", 0.5526, 0.5606, 0.8977], ["O", 0.0629, 0.6095, 0.2465], ["N", 0.0338, 0.0372, 0.884], ["N", 0.5113, 0.9103, 0.8047], ["Si", 0.4542, 0.0612, 0.416], ["N", 0.3242, 0.6545, 0.2352], ["Si", 0.3586, 0.539, 0.6103], ["N", 0.8566, 0.6876, 0.2283], ["Si", 0.9836, 0.5301, 0.8141], ["O", 0.8434, 0.8541, 0.4736], ["Si", 0.9448, 0.6415, 0.2723], ["O", 0.9856, 0.5826, 0.8728], ["O", 0.4181, 0.3051, 0.7237], ["N", 0.5685, 0.2035, 0.7955], ["Si", 0.4231, 0.2258, 0.5661], ["N", 0.5623, 0.3887, 0.5469], ["N", 0.081, 0.0402, 0.3472], ["O", 0.2777, 0.2179, 0.5438], ["N", 0.6996, 0.8465, 0.8594], ["O", 0.1136, 0.1111, 0.4421], ["Si", 0.4747, 0.7124, 0.2627], ["N", 0.8536, 0.0706, 0.8171], ["Si", 0.2734, 0.8798, 0.7118], ["N", 0.6172, 0.1323, 0.4019], ["O", 0.8547, 0.6668, 0.4213], ["Si", 0.7247, 0.7017, 0.2576], ["Si", 0.1588, 0.1669, 0.3003], ["Si", 0.8541, 0.8516, 0.6815], ["N", 0.399, 0.1998, 0.6312], ["Si", 0.6787, 0.986, 0.8377], ["N", 0.6176, 0.7533, 0.2282], ["Si", 0.2608, 0.7674, 0.6039], ["Si", 0.2297, 0.3301, 0.5286], ["Si", 0.7807, 0.3769, 0.3534], ["N", 0.1783, 0.6153, 0.8155], ["N", 0.8696, 0.2796, 0.3471], ["O", 0.7351, 0.9974, 0.3549], ["O", 0.6717, 0.3082, 0.7075], ["Si", 0.994, 0.1837, 0.6868], ["O", 0.0086, 0.8762, 0.5489], ["Si", 0.4476, 0.0749, 0.6486], ["O", 0.0847, 0.6512, 0.4486], ["O", 0.6863, 0.0861, 0.7362], ["Si", 0.1554, 0.7006, 0.8754], ["O", 0.6787, 0.755, 0.3955], ["O", 0.344, 0.8277, 0.5515], ["Si", 0.9715, 0.761, 0.5949], ["O", 0.9146, 0.0671, 0.5262], ["O", 0.1264, 0.8817, 0.4129], ["Si", 0.5214, 0.2472, 0.7381], ["N", 0.6126, 0.9882, 0.5068], ["N", 0.6768, 0.1193, 0.8711], ["O", 0.6955, 0.7549, 0.6578], ["Si", 0.1688, 0.0411, 0.4001], ["N", 0.1513, 0.216, 0.6684], ["O", 0.0261, 0.7838, 0.3056], ["O", 0.0966, 0.2757, 0.2983], ["N", 0.8436, 0.5141, 0.5061], ["N", 0.3218, 0.2761, 0.8938], ["Si", 0.9677, 0.2479, 0.8023], ["Si", 0.037, 0.2072, 0.4434], ["Si", 0.5621, 0.6814, 0.8594], ["N", 0.6004, 0.3193, 0.3355], ["O", 0.3034, 0.6495, 0.6234], ["Si", 0.71, 0.2716, 0.8378], ["N", 0.7925, 0.6312, 0.5886], ["Si", 0.1177, 0.9483, 0.8512], ["Si", 0.3377, 0.6606, 0.3647], ["N", 0.5997, 0.5993, 0.4707], ["N", 0.197, 0.8658, 0.8755], ["O", 0.8451, 0.7652, 0.7318], ["N", 0.8777, 0.2388, 0.6572], ["O", 0.2348, 0.6248, 0.9041], ["Si", 0.9869, 0.9108, 0.3037], ["N", 0.859, 0.1437, 0.4437], ["Si", 0.3822, 0.4459, 0.9072], ["Si", 0.17, 0.1939, 0.8582], ["N", 0.6195, 0.1221, 0.6351], ["N", 0.1798, 0.5338, 0.3297], ["N", 0.0733, 0.0344, 0.2567], ["N", 0.4979, 0.741, 0.3251], ["O", 0.2182, 0.1021, 0.821], ["Si", 0.0514, 0.3487, 0.3433], ["O", 0.291, 0.7755, 0.3794], ["Si", 0.6559, 0.4222, 0.2832], ["Si", 0.1868, 0.594, 0.2708], ["O", 0.6278, 0.3446, 0.2285], ["O", 0.3741, 0.6064, 0.4156], ["H", 0.0548, 0.0339, 0.2196], ["H", 0.835, 0.6396, 0.1943], ["H", 0.5335, 0.297, 0.2154], ["H", 0.5965, 0.7386, 0.1906], ["H", 0.6307, 0.4258, 0.8694], ["H", 0.7793, 0.4565, 0.8958], ["H", 0.3834, 0.232, 0.8919], ["H", 0.5835, 0.0867, 0.8891]]}, "structure_after_r2scan": {"lattice_angstrom": [[10.97, 0.0, 0.0], [-5.485, 9.5, 0.0], [0.0, 0.0, 26.556]], "sites_fractional": [["W", 0.1802, 0.7452, 0.0597], ["S", 0.848, 0.4122, 0.0006], ["S", 0.8458, 0.4106, 0.1193], ["W", 0.3459, 0.0781, 0.0585], ["S", 0.0136, 0.7442, 0.0001], ["S", 0.0151, 0.747, 0.1185], ["W", 0.1795, 0.2444, 0.0581], ["S", 0.8465, 0.9113, 0.9993], ["S", 0.8466, 0.9115, 0.118], ["W", 0.3459, 0.5804, 0.0594], ["S", 0.0124, 0.2455, 0.9995], ["S", 0.0141, 0.2428, 0.1183], ["W", 0.5136, 0.9136, 0.0588], ["S", 0.1763, 0.5764, 0.002], ["S", 0.1795, 0.5783, 0.1192], ["W", 0.5152, 0.4126, 0.0584], ["S", 0.1789, 0.0767, 0.9994], ["S", 0.18, 0.0791, 0.1176], ["W", 0.6804, 0.7453, 0.0586], ["S", 0.349, 0.4173, 0.0005], ["S", 0.3469, 0.4117, 0.1173], ["W", 0.8466, 0.0779, 0.0588], ["S", 0.5133, 0.7467, 0.9996], ["S", 0.5128, 0.7468, 0.1169], ["W", 0.6803, 0.2452, 0.0593], ["S", 0.3459, 0.9109, 0.9996], ["S", 0.3473, 0.9132, 0.1183], ["W", 0.8481, 0.5786, 0.06], ["S", 0.5143, 0.2447, 0.9994], ["S", 0.512, 0.2447, 0.1174], ["W", 0.0132, 0.9116, 0.0588], ["S", 0.6847, 0.5798, 0.0002], ["S", 0.6787, 0.5779, 0.118], ["W", 0.0126, 0.4105, 0.0603], ["S", 0.6806, 0.0793, 0.9998], ["S", 0.6806, 0.0787, 0.1182], ["N", 0.3591, 0.9173, 0.4595], ["O", 0.3331, 0.7647, 0.734], ["O", 0.441, 0.0836, 0.5452], ["Si", 0.7636, 0.12, 0.3903], ["Si", 0.2077, 0.7866, 0.429], ["O", 0.7776, 0.3728, 0.6009], ["O", 0.0865, 0.6994, 0.5964], ["N", 0.3144, 0.8869, 0.6473], ["Si", 0.6779, 0.8198, 0.3453], ["Si", 0.7834, 0.0839, 0.5053], ["Si", 0.9732, 0.7611, 0.7642], ["N", 0.5105, 0.5892, 0.5776], ["O", 0.3671, 0.4292, 0.4941], ["O", 0.9278, 0.5943, 0.7749], ["Si", 0.3246, 0.2742, 0.6702], ["Si", 0.7461, 0.4604, 0.559], ["O", 0.8907, 0.0001, 0.691], ["O", 0.8155, 0.2096, 0.5457], ["Si", 0.7218, 0.1845, 0.6887], ["O", 0.6053, 0.5286, 0.2817], ["N", 0.4323, 0.3945, 0.3913], ["Si", 0.3626, 0.7295, 0.7909], ["N", 0.4319, 0.0492, 0.7187], ["N", 0.8258, 0.481, 0.3049], ["Si", 0.4312, 0.2687, 0.3585], ["N", 0.1326, 0.8449, 0.739], ["N", 0.4147, 0.6258, 0.8235], ["Si", 0.4484, 0.9484, 0.5173], ["O", 0.1004, 0.3001, 0.3956], ["Si", 0.7781, 0.2256, 0.6024], ["N", 0.1271, 0.3149, 0.8392], ["O", 0.228, 0.4077, 0.5752], ["O", 0.9688, 0.8372, 0.6431], ["O", 0.3782, 0.4418, 0.6565], ["Si", 0.9057, 0.5542, 0.4509], ["Si", 0.4451, 0.5022, 0.4339], ["N", 0.886, 0.3386, 0.8132], ["O", 0.8386, 0.4268, 0.4101], ["Si", 0.5246, 0.5022, 0.5258], ["N", 0.9616, 0.842, 0.8183], ["Si", 0.246, 0.5068, 0.8575], ["O", 0.7479, 0.827, 0.5657], ["O", 0.3256, 0.2344, 0.3074], ["Si", 0.8822, 0.8971, 0.5289], ["Si", 0.8887, 0.936, 0.844], ["Si", 0.6794, 0.6891, 0.6007], ["N", 0.3487, 0.11, 0.3926], ["N", 0.6964, 0.3844, 0.8717], ["O", 0.0051, 0.2452, 0.7429], ["Si", 0.5413, 0.0378, 0.7662], ["Si", 0.7462, 0.7042, 0.4415], ["O", 0.1005, 0.29, 0.493], ["N", 0.7962, 0.8112, 0.3037], ["N", 0.5486, 0.5545, 0.9002], ["O", 0.056, 0.5933, 0.2477], ["N", 0.0312, 0.0255, 0.8844], ["N", 0.5111, 0.8994, 0.8038], ["Si", 0.4518, 0.0503, 0.4171], ["N", 0.3189, 0.6441, 0.2355], ["Si", 0.3523, 0.5251, 0.6106], ["N", 0.8486, 0.6668, 0.2291], ["Si", 0.9851, 0.5213, 0.8131], ["O", 0.8371, 0.8466, 0.4719], ["Si", 0.9394, 0.6262, 0.2736], ["O", 0.988, 0.5783, 0.8713], ["O", 0.4167, 0.2934, 0.7236], ["N", 0.5681, 0.1932, 0.7948], ["Si", 0.4196, 0.2118, 0.5657], ["N", 0.5598, 0.3746, 0.5469], ["N", 0.0778, 0.0255, 0.3477], ["O", 0.2744, 0.2035, 0.5436], ["N", 0.7004, 0.8365, 0.8578], ["O", 0.1098, 0.0956, 0.4433], ["Si", 0.469, 0.6976, 0.2626], ["N", 0.8548, 0.0621, 0.8169], ["Si", 0.274, 0.8686, 0.7117], ["N", 0.6157, 0.1206, 0.4039], ["O", 0.8542, 0.6554, 0.424], ["Si", 0.7183, 0.6839, 0.2584], ["Si", 0.1545, 0.1527, 0.3009], ["Si", 0.8535, 0.8404, 0.6811], ["N", 0.3954, 0.1869, 0.6311], ["Si", 0.6795, 0.9764, 0.8368], ["N", 0.6092, 0.7309, 0.2278], ["Si", 0.2565, 0.7541, 0.6038], ["Si", 0.2265, 0.3163, 0.5284], ["Si", 0.7762, 0.3616, 0.3553], ["N", 0.179, 0.6062, 0.8138], ["N", 0.8653, 0.2653, 0.3486], ["O", 0.7302, 0.9808, 0.3569], ["O", 0.6691, 0.2977, 0.7063], ["Si", 0.9893, 0.1724, 0.6874], ["O", 0.0017, 0.8596, 0.5468], ["Si", 0.4456, 0.0616, 0.6486], ["O", 0.0827, 0.6366, 0.4493], ["O", 0.6862, 0.076, 0.7353], ["Si", 0.1584, 0.6945, 0.8732], ["O", 0.6737, 0.7338, 0.3939], ["O", 0.3415, 0.8129, 0.5515], ["Si", 0.968, 0.7487, 0.5939], ["O", 0.9101, 0.0546, 0.5283], ["O", 0.1235, 0.8671, 0.4137], ["Si", 0.5203, 0.2353, 0.7383], ["N", 0.6097, 0.9752, 0.5075], ["N", 0.6748, 0.1093, 0.8697], ["O", 0.6941, 0.7464, 0.6575], ["Si", 0.1647, 0.0262, 0.4009], ["N", 0.1502, 0.2051, 0.6686], ["O", 0.0204, 0.7704, 0.306], ["O", 0.092, 0.2611, 0.2987], ["N", 0.8443, 0.5029, 0.508], ["N", 0.309, 0.2665, 0.9016], ["Si", 0.9688, 0.2391, 0.8025], ["Si", 0.0348, 0.1933, 0.4435], ["Si", 0.5616, 0.6721, 0.8596], ["N", 0.5961, 0.3046, 0.3374], ["O", 0.296, 0.6343, 0.6234], ["Si", 0.711, 0.2641, 0.8371], ["N", 0.7881, 0.6177, 0.589], ["Si", 0.1196, 0.9415, 0.8509], ["Si", 0.334, 0.6461, 0.3647], ["N", 0.597, 0.587, 0.4714], ["N", 0.2023, 0.8607, 0.8741], ["O", 0.8457, 0.7544, 0.7308], ["N", 0.8754, 0.2255, 0.6563], ["O", 0.2389, 0.6209, 0.9021], ["Si", 0.9818, 0.8974, 0.3038], ["N", 0.8566, 0.1302, 0.4443], ["Si", 0.3777, 0.4406, 0.9087], ["Si", 0.167, 0.1854, 0.861], ["N", 0.6177, 0.1111, 0.6346], ["N", 0.1765, 0.519, 0.3301], ["N", 0.0692, 0.0213, 0.2571], ["N", 0.4934, 0.7266, 0.3251], ["O", 0.2222, 0.0999, 0.8235], ["Si", 0.0476, 0.3344, 0.3437], ["O", 0.2864, 0.7606, 0.3795], ["Si", 0.6532, 0.4089, 0.2854], ["Si", 0.1819, 0.5809, 0.2713], ["O", 0.6296, 0.3341, 0.2304], ["O", 0.37, 0.5937, 0.4165], ["H", 0.0442, 0.0239, 0.2208], ["H", 0.8192, 0.6082, 0.1971], ["H", 0.5355, 0.2852, 0.2169], ["H", 0.5894, 0.7185, 0.1902], ["H", 0.6148, 0.4021, 0.8695], ["H", 0.7789, 0.4631, 0.8899], ["H", 0.363, 0.2144, 0.906], ["H", 0.5771, 0.0741, 0.8849]]}, "definitions": "The barrier for holes is the channel's valence edge less the insulator's, and that for electrons is the insulator's conduction edge less the channel's. By our own rule, the glass's valence edge passes over one filled level for every 20 anions, which in oxides usually puts it 0.2 to 0.7 eV under the highest, and with nitrogen can put it further. Its conduction edge passes over up to as many empty levels that are spread over fewer than ten atoms.", "run_times": ["r²SCAN and HSE06 on the channel in our DFT code, 2 runs (3 to 12 atoms): 22 to 28 s each on 16 vCPUs (AMD EPYC, Intel Xeon).", "melt, quench and vibrations of the glass with PET-MAD, 6 runs (125 atoms): 1,807 to 3,124 s each on 4 vCPUs (AMD EPYC).", "r²SCAN relaxation of the glass in our DFT code, 5 runs (125 atoms): 89 to 434 s each on 16 vCPUs (AMD EPYC).", "levels of the glass in our DFT code, once with HSE06 and twice with dielectric-dependent PBE0, 5 runs (125 atoms): 281 to 481 s each on 16 vCPUs (AMD EPYC, Intel Xeon).", "r²SCAN relaxation of the glass in our DFT code, with no result: 279 s on 16 vCPUs (AMD EPYC).", "melt and quench of the film with PET-MAD, 16 runs (149 atoms): 1,593 to 3,053 s each on 4 vCPUs (AMD EPYC, Intel Xeon).", "relaxation of the sheet on the film with PET-MAD and D3, 16 runs (185 atoms): 352 to 789 s each on 4 vCPUs (AMD EPYC, Intel Xeon).", "r²SCAN+rVV10 relaxation of the stack in our DFT code, 16 runs (185 atoms): 47 to 224 s each on 16 vCPUs (AMD EPYC, Intel Xeon)."]}